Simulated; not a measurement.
{"material": "amorphous Zr₅₀Bi₂₅W₂₅ oxide", "nominal_atomic_percent": {"Bi": 8.0, "O": 68.0, "W": 8.0, "Zr": 16.0}, "how_its_cells_were_made": "The learned potential PET-MAD-S 1.6 cooled 6 melts of about 100 atoms (starting temperature 4100 to 4500 K) at 91 to 99 K/ps, with its pressure corrected to DFT's, to 45% of their starting temperature, and then to 300 K in a few ps. VASP, in r²SCAN+rVV10 without spin, then relaxed each glass's atoms and volume at 0 K. Springs kept the hot anions from pairing. So fast a quench leaves more disorder than a real glass has, and the composition may really crystallise or unmix.", "cell": "Number 3 of 6. One cell's values scatter about the glass's.", "atoms_in_the_cell": {"Bi": 8, "O": 68, "W": 8, "Zr": 16}, "structure": {"method": "A learned potential's quench, last relaxed in r²SCAN+rVV10 by our DFT code.", "cubic_cell_side_angstrom": 11.34, "positions_angstrom": {"Bi": [[8.14, 8.54, 5.93], [5.67, 5.77, 6.21], [9.46, 2.45, 8.55], [2.25, 9.43, 7.77], [3.08, 3.52, 1.92], [4.82, 0.52, 11.07], [5.08, 1.14, 3.37], [10.12, 6.28, 2.54]], "O": [[9.24, 5.6, 0.64], [7.29, 1.84, 8.07], [5.99, 3.99, 7.6], [6.92, 1.04, 11.29], [5.1, 2.69, 10.26], [1.04, 5.06, 7.11], [5.7, 7.95, 5.53], [8.01, 10.02, 1.23], [3.38, 5.34, 5.57], [3.47, 7.78, 3.4], [9.65, 0.82, 6.89], [3.37, 7.53, 9.81], [2.28, 9.64, 1.93], [10.3, 6.53, 6.69], [0.06, 8.7, 2.92], [9.56, 2.97, 4.59], [5.37, 8.86, 10.98], [6.7, 3.55, 1.74], [7.79, 6.45, 6.3], [4.11, 1.61, 1.46], [8.91, 2.52, 0.73], [0.75, 7.71, 0.56], [10.67, 11.32, 1.59], [8.39, 1.22, 2.94], [3.0, 1.2, 4.39], [1.43, 2.58, 6.05], [2.45, 1.92, 9.7], [7.33, 3.78, 5.49], [6.88, 7.52, 9.28], [3.08, 6.83, 0.97], [0.79, 4.96, 0.41], [1.26, 10.37, 4.22], [0.41, 10.14, 6.6], [9.41, 6.33, 9.23], [0.33, 1.64, 8.37], [11.22, 4.22, 9.32], [9.71, 7.79, 4.62], [4.96, 2.03, 5.98], [6.08, 5.06, 10.49], [3.46, 3.45, 7.52], [1.28, 6.55, 3.09], [1.82, 0.24, 0.31], [6.07, 8.52, 2.92], [11.04, 5.06, 4.62], [2.76, 0.01, 7.21], [9.24, 9.14, 7.65], [4.88, 6.34, 8.17], [9.68, 4.16, 7.28], [9.78, 10.27, 4.81], [7.27, 7.49, 0.66], [9.51, 0.03, 9.99], [5.4, 10.62, 1.44], [2.69, 4.7, 9.66], [0.67, 6.93, 9.03], [4.75, 10.46, 4.25], [4.82, 9.3, 8.23], [8.51, 5.24, 3.52], [4.4, 3.29, 3.59], [8.47, 4.05, 10.13], [7.34, 1.09, 5.47], [11.2, 2.03, 10.96], [10.46, 3.88, 2.22], [3.22, 8.88, 5.86], [11.33, 1.12, 4.19], [0.76, 10.6, 9.32], [1.41, 2.19, 2.26], [1.97, 4.11, 3.93], [0.92, 7.83, 5.51]], "W": [[1.92, 7.85, 1.93], [6.47, 9.06, 1.28], [11.21, 9.07, 4.65], [1.06, 0.92, 10.17], [6.63, 2.44, 6.51], [5.08, 7.97, 9.33], [10.8, 5.83, 8.22], [4.42, 8.76, 4.56]], "Zr": [[1.57, 3.35, 8.16], [10.43, 4.0, 0.03], [3.32, 3.23, 5.39], [8.95, 0.41, 0.58], [7.8, 6.16, 10.52], [1.59, 0.5, 5.71], [8.43, 3.25, 2.68], [0.21, 3.12, 3.79], [4.62, 4.3, 9.11], [9.14, 5.07, 5.52], [6.92, 3.12, 11.17], [10.26, 10.68, 8.14], [1.86, 6.29, 10.66], [1.52, 5.91, 5.15], [1.09, 0.1, 2.33], [9.27, 0.9, 4.77]]}}, "density": {"method": "The volume that VASP's r²SCAN+rVV10 gave after the learned potential's quench.", "known_error": "It was 4% from the measured density (root mean square) in 45 oxide glasses and dense films.", "g_per_cm3": 6.48}, "thermal_conductivity": {"method": "Calculated by the harmonic theory of Allen and Feldman, in r²SCAN+rVV10 without spin, by our plane-wave PAW DFT code. That relaxed the cell's atoms again at its volume, to 0.003 eV/Å, and found its force constants by perturbation theory, at 500 eV and Γ. They were interpolated to 4×4×4 wavevectors, with the long-ranged forces of the Born charges. A mode's diffusivity sums its couplings to the others by the heat flux, and we gave that sum's delta function a Gaussian's standard deviation of 1.1 meV, which is four spacings of the lower half of the modes. The modes have Bose–Einstein statistics, and the structure is frozen at every temperature. Anharmonicity, the long free paths of sound waves, any electrons' heat and a film's interfaces are left out.", "known_error": "It usually reads low, and it failed its check on films. For about 55 bulk oxide glasses at room temperature, it gave a median 0.8 of the measured value, and 0.65 to 1.1 for eight in ten. About a quarter of those were measured as diffusivities, which we multiplied by our own heat capacities. For 19 oxide and nitride films the median was 0.8 too, but that range was 0.5 to 1.6, and it predicted the changes between one laboratory's films no better than assuming none. In–Zn and In–Ga–Zn oxides read 0.45 to 0.75, and no oxide of Hf or Zr could be checked. Other temperatures are nearly unchecked, and the cold values can be much lower still, as Si₃N₄'s was at 100 K.", "at_300_k_w_per_m_k": 0.669, "along_x_y_and_z_at_300_k_w_per_m_k": [0.692, 0.616, 0.7], "by_temperature_w_per_m_k": {"100 K": 0.33, "150 K": 0.457, "200 K": 0.551, "250 K": 0.62, "300 K": 0.669, "400 K": 0.732, "500 K": 0.768, "600 K": 0.789}}, "dielectric_response": {"method": "Perturbation theory in r²SCAN+rVV10 by our DFT code, on a shifted 2×2×2 mesh, with the ions' part from the harmonic modes at Γ. One soft mode can dominate that part in a cell.", "known_error": "These weren't themselves checked against measurements. In 356 oxide cells both constants were a median 2% above those of a method in VASP, whose static constant erred by about 25% against measured oxides. That one was 1.6 to 1.8 times too high for five of nine films with much La or Zr, and only 0.4 to 0.6 of the four highest measured constants, those of Nb₂O₅, SrTa₂O₆, LaLuO₃ and a bismuth borate.", "electronic_dielectric_constant": 4.51, "static_dielectric_constant": 21.8, "mean_born_charges_e": {"Bi": 4.29, "O": -2.44, "W": 6.0, "Zr": 5.23}}, "run_times": ["r²SCAN+rVV10 relaxation, perturbation theory with a field and Allen–Feldman sums in our DFT code (100 atoms): 679 s on 16 vCPUs (AMD EPYC)."]}